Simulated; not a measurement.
{"formula": "Sr4Fe3O10", "space_group": "I4/mmm", "property": "orbital make-up of the electronic states", "method": {"name": "r²SCAN+U (U = 2.5 eV on Fe), with Löwdin's projections of the states", "program": "our DFT code", "known_error": "In our tests on eleven compounds of Cr to Ni, VASP's U, which acts on other orbitals than our DFT code's, gave the d states 1 to 9 points more of the valence edge, in one made the lowest empty state another band's, and moved the d states' centre up by up to 0.4 eV and the anion's p down by up to 0.6 in the five where those were compared, while another choice of orbitals often changes a share by 10 to 60% of itself."}, "notes": ["Our DFT code projects the states on free atoms' orbitals, made orthogonal by Löwdin's method, and our own script averages over energy, so counts and shares are approximate.", "A shell's centre is the mean energy of the middle 80% of its filled states, over all its element's atoms, and its marks are the means around their 10% and 90% points. Its count includes its share of the bonds, so a formally empty shell has one too.", "What a shell has below the lowest energy that is counted, as in the 2s bands of N, O and F, is left out, so its count can be short.", "Energies are from the Fermi level, and states are counted down to −12 eV. A shell may have gaps between its marks, so its centre is a mean and needn't be a level. Weight in a distant band can pull a mark far out, and the centre too.", "The U lowers the filled states of the shell that it acts on and raises the empty ones, so these figures depend on its size.", "Densities of states are of both spins, and are converged to about 5%, except beside narrow peaks and in dips. Those at the Fermi level are averaged over about 0.1 eV, so beside a steep edge they take in its tail.", "The rest of the states lies in shells that aren't named, such as most elements' outer s, or in no orbital, as between the atoms. Most metals' empty p shells aren't projected on, so their neighbours' counts and shares take in part of that weight.", "The empty d shell of Sr is projected on for the shares, and not for the counts.", "The d shell of Sr is wide enough to take in part of the neighbours' states, so its weight at the Fermi level can be too high.", "The remaining notes are on the crystal's structure and ground state.", "r²SCAN+U can choose the wrong magnetic order, or give one to a crystal that really has none."], "caution": "The crystal's structure or ground state is in some doubt; see the notes after the results.", "values": {"filled_shells": {"Fe 3d": {"electrons_per_atom": 5.6, "centre_eV": -6.11, "lower_mark_eV": -7.5, "upper_mark_eV": -2.5}, "O 2p": {"electrons_per_atom": 5.1, "centre_eV": -2.6, "lower_mark_eV": -5.5, "upper_mark_eV": -1.0}}, "states_at_the_fermi_level_per_eV_per_atom": 0.1, "mean_states_per_eV_per_atom_in_ranges_from_the_fermi_level": {"−1.5 to 0 eV": 0.55, "−0.3 to 0 eV": 0.091, "0 to 0.3 eV": 0.095, "0 to 1.5 eV": 0.14}, "shares_at_the_fermi_level_percent": {"O 2p": 71, "Fe 3d": 22, "Sr 4d": 1, "the rest": 6}, "states_at_the_fermi_level_per_eV_per_atom_of_its_element": {"Sr 4d": 0.004, "Fe 3d": 0.13, "O 2p": 0.13}}, "structure": {"cell": {"a": 3.854, "c": 27.803}, "sites": [["Sr", "4e", 0, 0, 0.2985], ["Sr", "4e", 0, 0, 0.4315], ["Fe", "2a", 0, 0, 0], ["Fe", "4e", 0, 0, 0.1395], ["O", "4c", 0, 0.5, 0], ["O", "4e", 0, 0, 0.0704], ["O", "4e", 0, 0, 0.2086], ["O", "8g", 0, 0.5, 0.1386]], "relaxed_in": "r²SCAN+U (U = 2.5 eV on Fe)", "starting_structure": "a calculated one from the Alexandria database"}, "ground_state": {"method": "r²SCAN+U", "program": "our DFT code", "energy_above_hull_meV_per_atom": 0, "magnetic_order": "ferromagnetic", "kind_of_order_is_decided_in_this_method": false}, "notes_on_the_results": {"notes": ["Within 1.5 eV of the Fermi level the density of states, per eV and atom and averaged over about 0.1 eV, is highest (1.11) at the lower end of that range. Within 1.5 eV of the Fermi level it is lowest (0.087) at −0.20 eV.", "The remaining notes are on the crystal's structure and ground state.", "The magnetic order is undecided, since the lowest states are too close to rank with confidence.", "The Fe ions lie on a symmetry axis and, by a rough count from the net moment, may have their d level partly filled, and no run started from a Jahn–Teller distortion that alternates from ion to ion. So r²SCAN+U could have missed a gap that needs such a distortion, or an order of the orbitals or charges.", "The electrons with a U may settle in several states, and this is the lowest that a search found in this cell.", "The crystal comes out as a metal with its U, which suits insulators: a U favours moments, and an order of charges or orbitals that would open a gap can be missed."]}, "run_times": {"this_property": ["Our DFT code, r²SCAN+U single point with density of states, 2 runs (17 atoms, 9×9×9 k-mesh, 17×17×17 k-mesh for the density of states, spin-polarised): 2.0 to 2.3 min each on 16 vCPUs (AMD EPYC).", "Of these, the runs added for the analysis of the shells (methods run: r²SCAN+U) used 32 vCPU-minutes.", "Of these, the runs added for the analysis of the Fermi level (methods run: r²SCAN+U) used 37 vCPU-minutes.", "A calculation may also rest on runs that weren't added for it."]}}